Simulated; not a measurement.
{"formula": "Sr2InGaN", "space_group": "P2_1/m", "property": "optical response and colour of a metal", "method": {"name": "r²SCAN+rVV10", "program": "dft", "known_error": "In our tests on 21 metals, its reflectance near 633 nm missed the measured one by 4 percentage points in the median, but by 19 to 28 in copper, TiN and AuAl₂, and in an earlier test by 38 in VN."}, "notes": ["The spectrum is that of independent particles, without local fields or spin–orbit coupling. The free electrons' damping isn't calculated, but taken as 0.1 eV. The transitions between bands are smeared by 0.1 eV, and their lifetimes, which would smooth peaks and dips, are left out.", "A reflectance is a flat surface's at normal incidence, and the colour is that of its mirror reflection in daylight. They and ε are means over polarisations. The film is free-standing and has that mean ε, and the sunlight is AM1.5G. The sphere is far smaller than the wavelength, and a value for a range is a mean over photon energy. The dip is the lowest clear local minimum from 390 to 750 nm, and its place is only rough.", "The lowest plasmon is taken as the first energy at which ε₁ rises through zero with an ε₂ under 2, or under 5 if that zero is sharp. The strongest peak of energy loss can lie far higher. Over 8 eV ε₁ often grazes zero, so the plasmon can be many eV wide, and another zero could have counted. Its energy hasn't been tested against measurement."], "values": {"unscreened_plasma_energy_of_free_electrons_eV": 3.35, "least_unscreened_plasma_energy_over_polarisations_eV": 0.78, "polarisation_of_plasmon_and_onset": "in the direction in which the crystal conducts best", "lowest_plasmon_eV": 9.53, "interband_onset_eV": null, "reflectance_percent": {"450 nm": 43, "550 nm": 39, "633 nm": 42, "650 nm": 43}, "permittivity_at_633_nm": {"ε1": 6.2, "ε2": 7.8}, "dip_in_reflectance": {"wavelength_nm": 570, "reflectance_percent": 38}, "interband_ε2": {"0.5 eV": 9.7, "0.75 eV": 7.7, "1 eV": 6.8, "1.25 eV": 7.2, "1.5 eV": 7.9, "2 eV": 8.2, "3 eV": 6.3, "5 eV": 4.9}, "colour_CIELAB": {"L*": 69, "a*": 1, "b*": -3, "C*": 4}, "sunlight_absorbed_by_an_opaque_piece_percent": 57, "daylight_through_a_10_nm_film_percent": 43, "width_of_hyperbolic_range_eV": 0.95, "absorption_of_a_small_sphere_in_water_um2_per_um3": {"400 to 700 nm": 24, "700 to 1350 nm": 5.8}, "mean_interband_ε2_from_800_to_2500_nm": 7.7}, "structure": {"cell": {"a": 7.357, "b": 3.993, "c": 9.223, "beta": 109.07}, "sites": [["Sr", "2e", 0.1911, 0.25, 0.4678], ["Sr", "2e", 0.188, 0.25, 0.8676], ["In", "2e", 0.6929, 0.25, 0.8015], ["Ga", "2e", 0.5595, 0.25, 0.2657], ["N", "2e", 0.8295, 0.25, 0.3355]], "relaxed_in": "r²SCAN+rVV10", "starting_structure": "a calculated one from the Alexandria database"}, "ground_state": {"method": "r²SCAN+rVV10", "program": "dft", "energy_above_hull_meV_per_atom": 54, "magnetic_order": "none"}, "notes_on_the_results": {"notes": ["The free electrons' plasma energy is 3.35 eV (5.4 along b, 2.0 along c and 0.8 perpendicular to the bc plane). The plasmon is given for light polarised in the direction in which the crystal conducts best. That polarisation's ε₁ first rises through zero at 3.78 eV, but with an ε₂ of 2.7 that is too damped to count as a plasmon. With such a loss a zero counts only if its width is under a fifth of its energy, and this one's width is 1.70 eV. The lowest zero that is sharp, or has little loss, is the plasmon at 9.53 eV.", "Up to 8 eV, the mean ε₂ of the transitions between bands has local peaks of 7.9 at 1.4 eV, 9.4 at 2.3 eV and 7.9 at 4.4 eV. For light polarised in the direction in which the crystal conducts best, the ε₂ of the transitions between bands is already over 1 at 0.3 eV, the lowest energy that is looked at, so no onset is given. A clear window, in which it stays under 1 just above the plasmon, is looked for only where the plasmon lies under 5 eV.", "At 633 nm, by axis, ε is −3.7 + 5.2i along b, 10 + 10i perpendicular to the ab plane and 12 + 8.0i along a. Depending on the polarisation, the reflectance runs from 36 to 52%, a contrast of 16 points.", "Between 0.5 and 5 eV, a small sphere of it in water absorbs with its most prominent peak at 3.26 eV, where its cross-section for each volume is 51 μm² per μm³ and ε is −2.1 + 3.2i for the polarisation that absorbs most. By 5 eV that cross-section has risen further, to 64. The sphere's plasmon needs ε₁ near −3.5 and a small ε₂.", "From 0.3 eV, the lowest energy that is looked at, to 1.25 eV the crystal is hyperbolic: ε₁ is negative for one polarisation and positive for another, and in both larger in size than ε₂. The loss matters least at 0.40 eV, where ε is −157 + 60i along b and 13 + 4.3i nearly perpendicular to the bc plane. Its upper end is set by the negative ε₁, and just beyond it ε is −12 + 12i along b. The next widest such range is from 1.59 to 1.86 eV."]}, "run_times": {"this_property": ["r²SCAN+rVV10 single point with independent-particle optics (10 atoms, 240 k-points, 120-point k-mesh for the optics, 143 bands, k·p interpolation between the k-points): 41 s on 16 vCPUs (AMD EPYC)."]}}